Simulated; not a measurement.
{"material": "amorphous Si₄O₅N₂", "defect": "interstitial Ag", "method": "These results are calculated by density functional theory, in the hybrid HSE06 unless a key names another functional. The film is modelled by 6 periodic cells, with no surface, which were chosen from 32 for a low energy, a wide gap and few dangling bonds. First learned NEP potentials quenched them from the melt at about 4 K/ps and a chosen density, with springs against gas molecules, and the learned PET-MAD-S 1.6 annealed those. r²SCAN then aged each by keeping whichever of over 100 local disturbances lowered it, and r²SCAN+rVV10 relaxed it to zero stress. Plain r²SCAN then relaxed its atoms once more. Each site is a random hollow of a cell. The film only relaxes about the defect, and isn't melted or annealed with it, so an impurity that was there during growth may be bonded otherwise. The search can move the defect by a bond or more, and to another place at each charge. Our plane-wave PAW DFT code relaxed each charge at fixed volume and spin, first in r²SCAN (500 eV) from distorted starts and from the neighbouring charges' structures, and then in HSE06 (450 eV) from the best of those, at the k-point (¼, ¼, ¼), with Γ too for the band edges. Spin–orbit coupling and zero-point motion are left out. Charged cells have Kumagai and Oba's correction, and vertical levels that of Gake et al., both in our own code, with the film's dielectric constants from perturbation theory in r²SCAN, at Γ in one to three of its cells.", "known_error": "In our tests, mostly on vacancies, H and main-group guests in oxides and nitrides, a site's thermodynamic level in HSE06 moved by 0.05 eV in VASP at the same structures (root mean square), by 0.2 in a cell four times as large, and by 0.2 with 60% more starts, which moved a mean of six sites by 0.1. Most hardly moved, and a few by 1 eV or more. Those starts moved HSE06's vertical levels by 0.4 eV, and formation energies in both HSE06 and r²SCAN by 0.2, apart from two sites in Si₃N₄. Where we compared them, HSE06's gaps of such cells lay from about 1.5 eV under measured ones (SiO₂ and AlN) to about 1 over (Nb₂O₅), so whether a level near an edge is in a real film's gap isn't settled.", "check_against_measurements": "We found no measured level of an identified defect in an amorphous nitride. In HSE06, eleven vertical levels in amorphous oxides were 0.9 eV from measured absorption, photoemission and detrapping energies (root mean square), which misses our bar of 0.6, though an absorption also has the attraction that these leave out. The error in a change was 1.2 eV, against 2.1 for predicting none. HSE06's thermodynamic levels in two silicate glasses failed against redox potentials in melts: under 80% of pairs were in order, and changes were worse than predicting none. A melt compensates each charge and these cells don't, and the errors follow the defect's charge, by about 1 eV for each unit.", "warnings": ["Some of these results are doubtful; see the notes after them."], "definitions": "A level is the Fermi level at which two relaxed charges are equal in energy, whatever barrier lies between them. A vertical level keeps the atoms of its first charge, and has no attraction between electron and hole. Each method's edges are its own highest filled and lowest empty levels of the same cell with nothing added. They can be tail states, and they and the film's own traps can lie on the miscoordinated atoms that a fast quench leaves. U is the level at which a charge gains an electron less that at which it loses one. It is given only at sites where every carrier is on or beside the defect, and the spin on the Ag changes in both steps with no bond between anions made or broken, so its mean needn't be the difference of the mean levels. A carrier counts as spread if under about half of it lies in a sphere of 15 atoms' volume. So small a cell can't hold a shallow, hydrogen-like state. A state with no unpaired electron is spin-restricted. Each method has its own state of each charge, which is the lowest that it found, except that one with a spread carrier has to be 0.7 eV lower to count, and one with a carrier trapped elsewhere 0.5 eV. Charges that weren't tried can be lower, as the film itself can trap further carriers. A bond is any contact within 0.45 Å of the covalent radii's sum that no third atom bridges at over 80°. Formation energies have the Fermi level at the method's own valence edge, and exchange atoms with fcc Ag. They leave out what the glass itself gained, where undoing the defect shows a gain. If the Ag held all the change, its formal valence would be the charge. An atom's spin or share is that in its Voronoi cell.", "charges_tried": ["+2", "+1", "0", "−1"], "charges_left_out_as_too_large_for_the_cell": ["+3"], "site": "2 of 6", "place_angstrom": [9.13, 4.41, 3.19], "the_host_cells_atoms_by_number_of_bonds_in_r2scan": {"N": {"3": 20}, "O": {"2": 50}, "Si": {"4": 40}}, "structure_before_relaxing_made_from_the_r2scan_host": {"lattice_angstrom": [[11.634, -0.256, 0.171], [-0.246, 10.845, -0.217], [0.17, -0.221, 11.274]], "positions_angstrom": {"N1": [8.32, 10.47, 7.7], "N2": [6.98, 2.44, 10.48], "N3": [9.08, 9.71, 2.35], "N4": [3.96, 1.21, 9.97], "N5": [8.33, 8.08, 0.65], "N6": [2.62, 1.89, 1.25], "N7": [1.81, 10.09, 5.14], "N8": [1.41, 1.36, 3.61], "N9": [5.89, -0.08, 9.21], "N10": [10.74, 10.32, 4.77], "N11": [5.42, 3.19, 5.36], "N12": [10.48, 3.26, 8.0], "N13": [1.07, 9.55, 2.85], "N14": [8.21, -0.28, 4.99], "N15": [11.22, 9.08, 0.45], "N16": [10.86, 7.43, 2.22], "N17": [5.6, 4.95, 9.58], "N18": [10.18, 1.37, 3.58], "N19": [5.34, 3.08, 8.09], "N20": [-0.11, 7.8, 4.72], "O21": [5.24, 10.31, 4.9], "O22": [11.15, 0.43, 7.83], "O23": [4.52, 2.61, 2.85], "O24": [7.87, 3.74, 8.15], "O25": [1.38, 0.36, 10.49], "O26": [5.9, 7.86, 4.61], "O27": [11.75, 2.07, 5.91], "O28": [9.12, 4.36, 5.88], "O29": [1.71, 5.86, 5.17], "O30": [5.25, 1.02, 0.85], "O31": [6.88, 5.55, 5.53], "O32": [10.81, 0.75, 0.96], "O33": [8.95, 2.41, 1.3], "O34": [11.31, 6.09, 7.1], "O35": [4.63, 5.37, 6.89], "O36": [10.32, 8.5, 7.99], "O37": [0.43, 4.8, 9.52], "O38": [9.09, 1.88, 6.39], "O39": [10.16, 10.27, 9.82], "O40": [7.41, 8.49, 9.22], "O41": [11.44, 5.17, 3.67], "O42": [3.54, 6.33, 0.11], "O43": [1.93, 2.99, 10.53], "O44": [6.6, 1.35, 3.65], "O45": [4.68, 5.6, 4.21], "O46": [3.8, 8.44, 5.98], "O47": [1.3, 2.67, 8.06], "O48": [5.39, 4.92, 1.01], "O49": [9.62, 3.59, 10.44], "O50": [6.78, 3.88, 3.09], "O51": [9.83, 5.87, 9.06], "O52": [6.67, 6.44, 2.63], "O53": [2.02, 3.88, 3.31], "O54": [6.73, 1.18, 6.71], "O55": [2.93, 9.96, 7.92], "O56": [6.09, 7.11, 11.06], "O57": [4.26, 7.54, 2.4], "O58": [2.06, 6.27, 2.49], "O59": [3.76, 0.11, 2.95], "O60": [8.78, 6.82, 6.79], "O61": [7.9, 4.72, 0.89], "O62": [6.95, 9.66, 11.48], "O63": [6.14, 9.01, 7.02], "O64": [4.24, 1.04, 7.07], "O65": [9.13, 6.36, 4.19], "O66": [6.45, 9.67, 2.68], "O67": [0.09, 3.08, 1.82], "O68": [2.95, 4.62, 8.71], "O69": [2.01, 8.18, 0.84], "O70": [1.51, 8.06, 6.86], "Si71": [2.51, 9.27, 6.49], "Si72": [5.29, 8.89, 5.67], "Si73": [1.54, 2.6, 2.43], "Si74": [11.56, 1.11, 4.63], "Si75": [6.72, -0.16, 4.16], "Si76": [0.34, 9.4, 4.43], "Si77": [10.49, 4.37, 9.31], "Si78": [3.0, 7.06, 1.46], "Si79": [7.26, 8.17, 10.78], "Si80": [9.61, -0.23, 3.99], "Si81": [10.37, 1.9, 1.97], "Si82": [0.77, 6.97, 5.93], "Si83": [4.51, 4.57, 8.3], "Si84": [0.61, 8.67, 1.5], "Si85": [8.27, 3.31, 0.14], "Si86": [5.83, 2.75, 3.75], "Si87": [5.39, 4.93, 5.53], "Si88": [6.72, 4.99, 1.93], "Si89": [8.46, 5.8, 5.57], "Si90": [2.5, 1.51, 10.84], "Si91": [2.34, -0.09, 3.72], "Si92": [1.65, 3.8, 9.18], "Si93": [5.25, 5.72, 11.05], "Si94": [8.2, 0.55, 6.51], "Si95": [1.43, 5.33, 3.64], "Si96": [11.58, -0.48, 11.16], "Si97": [4.25, 0.28, 8.54], "Si98": [6.59, 3.53, 9.15], "Si99": [11.54, 2.0, 7.51], "Si100": [5.68, 1.1, 10.53], "Si101": [7.59, 9.44, 1.58], "Si102": [9.94, 10.1, 8.23], "Si103": [10.06, 6.89, 7.78], "Si104": [6.86, 9.72, 8.29], "Si105": [9.06, 3.33, 7.1], "Si106": [5.33, 6.9, 3.45], "Si107": [5.42, 2.12, 6.72], "Si108": [4.08, 1.36, 1.93], "Si109": [10.67, 6.61, 3.7], "Si110": [9.84, 8.48, 1.32], "Ag111": [9.13, 4.41, 3.19]}}, "gap_in_hse06_ev": 5.33, "gap_in_r2scan_ev": 4.35, "levels": [{"charges": "+2/+1", "above_valence_edge_in_hse06_ev": -0.57, "below_conduction_edge_in_hse06_ev": 5.89, "above_valence_edge_in_r2scan_ev": -0.98, "notes_on_hse06": ["Here it lies below the valence edge, so charge +2 is at best metastable.", "Here a carrier lies mainly on the film's atoms beyond the defect's first neighbours at charge +2, in a trap that the film has anyway or that the defect made."]}, {"charges": "+1/0", "above_valence_edge_in_hse06_ev": 3.85, "below_conduction_edge_in_hse06_ev": 1.47, "above_valence_edge_in_r2scan_ev": 3.13}, {"charges": "0/−1", "above_valence_edge_in_hse06_ev": 3.57, "below_conduction_edge_in_hse06_ev": 1.76, "above_valence_edge_in_r2scan_ev": 2.87}, {"charges": "+1/−1", "above_valence_edge_in_hse06_ev": 3.71, "below_conduction_edge_in_hse06_ev": 1.61, "above_valence_edge_in_r2scan_ev": 3.0}], "vertical_levels": [{"from_charge": "+1", "to_charge": "0", "above_valence_edge_in_hse06_ev": 4.71, "below_conduction_edge_in_hse06_ev": 0.62}, {"from_charge": "0", "to_charge": "+1", "above_valence_edge_in_hse06_ev": 2.62, "below_conduction_edge_in_hse06_ev": 2.71}, {"from_charge": "0", "to_charge": "−1", "above_valence_edge_in_hse06_ev": 5.47, "below_conduction_edge_in_hse06_ev": -0.15, "notes_on_hse06": ["Here it lies within the conduction band."]}, {"from_charge": "−1", "to_charge": "0", "above_valence_edge_in_hse06_ev": 1.63, "below_conduction_edge_in_hse06_ev": 3.69}], "u_by_charge_in_hse06_ev": {"0": -0.28}, "states_in_hse06": [{"charge": "+2", "unpaired_electrons": 1, "carriers": "some trapped elsewhere in the film", "formation_energy_in_r2scan_ev": 0.81, "correction_included_in_hse06_ev": 1.8, "bonds_of_the_added_Ag": "N at 2.26, O at 2.32, O at 2.48 Å", "atoms_with_most_spin": [{"atom": "N13", "spin": 0.63, "from_the_added_atom_angstrom": 6.2, "bonds": "Si at 1.76, Si at 1.77, Si at 1.79 Å"}, {"atom": "N8", "spin": 0.14, "from_the_added_atom_angstrom": 4.5, "bonds": "Si at 1.71, Si at 1.72, Si at 1.74 Å"}, {"atom": "N7", "spin": 0.1, "from_the_added_atom_angstrom": 6.6, "bonds": "Si at 1.76, Si at 1.77, Si at 1.77 Å"}], "unpaired_electrons_tried_in_either_method": [1], "starts": {"HSE06": 3, "r²SCAN": 13}, "largest_force_ev_per_angstrom": 0.019, "relaxed_positions_of_atoms_that_moved_over_0.15_angstrom": {"O32": [10.95, 0.65, 0.99], "O33": [9.0, 2.3, 1.2], "Ag111": [9.07, 3.32, 3.89]}}, {"charge": "+1", "unpaired_electrons": 0, "carriers": "on or beside the defect", "lowest_of_the_charges_tried_at_fermi_levels": "below 3.71 eV", "formation_energy_in_r2scan_ev": -0.16, "correction_included_in_hse06_ev": 0.62, "bonds_of_the_added_Ag": "N at 2.44 Å", "unpaired_electrons_tried_in_either_method": [0, 2], "starts": {"HSE06": 2, "r²SCAN": 12}, "largest_force_ev_per_angstrom": 0.042, "relaxed_positions_of_atoms_that_moved_over_0.15_angstrom": {"Ag111": [11.3, 5.25, 0.94]}}, {"charge": "0", "unpaired_electrons": 1, "carriers": "on or beside the defect", "formation_energy_in_r2scan_ev": 2.97, "bonds_of_the_added_Ag": "N at 2.45, Si at 2.84 Å", "atoms_with_most_spin": [{"atom": "Ag111", "spin": 0.5}], "other_minima": [{"uncorrected_energy_over_this_in_hse06_ev": 0.3, "unpaired_electrons": 1}], "unpaired_electrons_tried_in_either_method": [1], "starts": {"HSE06": 3, "r²SCAN": 17}, "largest_force_ev_per_angstrom": 0.024, "relaxed_positions_of_atoms_that_moved_over_0.15_angstrom": {"O37": [0.48, 4.8, 9.37], "O49": [9.55, 3.46, 10.36], "Ag111": [10.91, 5.6, 0.69]}}, {"charge": "−1", "unpaired_electrons": 0, "carriers": "on or beside the defect", "lowest_of_the_charges_tried_at_fermi_levels": "above 3.71 eV", "formation_energy_in_r2scan_ev": 5.84, "correction_included_in_hse06_ev": 0.0, "bonds_of_the_added_Ag": "Si at 2.49 Å", "unpaired_electrons_tried_in_either_method": [0], "starts": {"HSE06": 1, "r²SCAN": 25}, "largest_force_ev_per_angstrom": 0.01, "relaxed_positions_of_atoms_that_moved_over_0.15_angstrom": {"N3": [8.98, 10.74, 2.18], "N5": [8.53, 8.27, 0.65], "N15": [11.36, 8.84, 0.24], "N16": [10.82, 7.68, 2.32], "N18": [10.26, 1.65, 3.72], "O21": [5.35, 10.23, 4.81], "O25": [1.46, 0.25, 10.35], "O32": [11.23, 0.6, 1.03], "O33": [9.01, 2.16, 1.06], "O41": [11.42, 5.31, 3.57], "O42": [3.63, 6.45, 0.14], "O53": [1.9, 3.93, 3.14], "O56": [6.26, 7.05, 11.12], "O61": [7.92, 4.52, 0.94], "O66": [6.78, 9.48, 2.71], "O67": [-0.05, 3.01, 1.71], "O69": [2.08, 8.3, 0.98], "Si73": [1.41, 2.6, 2.32], "Si75": [6.84, -0.25, 4.08], "Si80": [9.6, 0.08, 4.03], "Si81": [10.25, 1.5, 1.97], "Si85": [8.26, 3.17, 0.08], "Si96": [11.68, -0.65, 11.13], "Si101": [7.9, 9.67, 1.51], "Si110": [10.13, 7.55, 0.68], "Ag111": [10.84, 5.17, 0.88]}}], "notes_on_the_results": {"warnings": ["HSE06 often shares a hole between two O in silica, as at five of our six sites of Al there, where spin resonance finds it on one."]}}